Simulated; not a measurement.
{"formula": "Ba9Nb10O30", "space_group": "P-1", "property": "surface energy and work function", "of": {"face": "(0 1 0)", "terminations": ["O, with NbO2 at 0.45 Å beneath it as cut", "NbO2, with BaO at 0.44 Å, NbO2 at 0.90 Å, BaO at 1.32 Å, NbO2 at 1.78 Å, BaO at 2.25 Å, NbO2 at 2.66 Å, BaO at 3.09 Å, NbO2 at 3.56 Å, BaO at 4.01 Å, NbO2 at 4.45 Å, BaO at 4.92 Å, NbO2 at 5.35 Å and BaO at 5.76 Å beneath it as cut"]}, "method": {"name": "r²SCAN on a slab", "program": "dft", "known_error": "In our r²SCAN tests, work functions were 0.2 eV too low on average and up to 0.7 (37 faces of 16 crystals), and five elements' mean surface energies within 21% of measurement; compounds' are untested."}, "notes": ["Those differ slightly, which adds to the error of any difference between the runs, and can by itself fail a check.", "The surface stress is rough: in our test on one face of a metal, it went from 0.8 to 1.9 N/m with the mesh and the thickness.", "The cut breaks 18.3 Ba–O (2.84 to 2.91 Å) and 9.2 Nb–O (2.01 to 2.06 Å) bonds per nm², for the two new faces together.", "The slab's two sides differ, so its energy and stress are their means, and any pair of numbers is in the order of the terminations.", "The slab is bare and stoichiometric. A learned potential (PET-OMat) chose its cut and starting positions, from which r²SCAN relaxed it, with its middle held. A reconstruction may have been missed, and no other thickness was tried."], "caution": "Some of these results are doubtful; see the notes after them.", "structure": {"cell": {"a": 9.123, "b": 9.121, "c": 9.128, "alpha": 101.53, "beta": 113.55, "gamma": 90.03}, "sites": [["Ba", "1a", 0, 0, 0], ["Ba", "2i", 0.1978, 0.1052, 0.5001], ["Ba", "2i", 0.1984, 0.5984, 0.9946], ["Ba", "2i", 0.395, 0.6976, 0.4994], ["Ba", "2i", 0.3989, 0.1999, 0.0001], ["Nb", "2i", 0.0003, 0.2527, 0.7474], ["Nb", "2i", 0.1968, 0.8457, 0.746], ["Nb", "2i", 0.1979, 0.3526, 0.2529], ["Nb", "2i", 0.396, 0.4511, 0.7472], ["Nb", "2i", 0.4, 0.9497, 0.2499], ["O", "1e", 0.5, 0.5, 0], ["O", "1f", 0.5, 0, 0.5], ["O", "2i", 0.0005, 0.2466, 0.247], ["O", "2i", 0.0999, 0.0498, 0.7498], ["O", "2i", 0.1, 0.3003, 0.0001], ["O", "2i", 0.1011, 0.8047, 0.4997], ["O", "2i", 0.1016, 0.5511, 0.2462], ["O", "2i", 0.2, 0.8503, 0.25], ["O", "2i", 0.2033, 0.3477, 0.7536], ["O", "2i", 0.3004, 0.15, 0.2502], ["O", "2i", 0.2997, 0.8996, 0.9998], ["O", "2i", 0.3052, 0.3991, 0.5], ["O", "2i", 0.3045, 0.6526, 0.7532], ["O", "2i", 0.3999, 0.45, 0.2498], ["O", "2i", 0.3998, 0.9503, 0.7496], ["O", "2i", 0.4998, 0.7501, 0.2501]], "relaxed_in": "r²SCAN", "starting_structure": "a calculated one from the Materials Project", "slab": {"atoms": 98, "thickness_A": 17.8, "surface_cell": {"a": 9.13, "b": 9.12, "gamma": 113.6}}}, "values": {"mean_surface_energy_J_per_m2": 1.35, "work_function_eV": [2.85, 2.8], "mean_tensile_surface_stress_averaged_over_directions_N_per_m": -0.5, "outer_atoms_move_out_from_slab_middle_A": [{"O": 0.61}, {"O": {"least": -0.17, "greatest": -0.05}, "Nb": -0.34}]}, "ground_state": {"method": "r²SCAN", "program": "dft", "energy_above_hull_meV_per_atom": 0, "magnetic_order": "none"}, "notes_on_the_results": {"notes": ["Relaxing moves O atoms by up to 1.6 Å, so the values are of a face that has rearranged, and may no longer end as it was cut.", "Another cut of this face gives 1.44 J/m², as the mean of its two sides."]}, "run_times": {"this_property": ["The learned potential PET-OMat, first guess at the structure, which DFT may not use (49 atoms): 7 s on 4 vCPUs (Intel Xeon).", "The learned potential PET-OMat, screening and relaxations of candidate slabs, 4 runs: from 81 s (at most 112 atoms, 1 face) to 7.5 min (at most 112 atoms, 10 faces) on 16 vCPUs, summing to 16 min.", "r²SCAN relaxation in a fixed cell (98 atoms, 16 k-points, cell with vacuum, 5 steps): 22 min on 16 vCPUs (AMD EPYC).", "r²SCAN single point (98 atoms, 36 k-points, cell with vacuum): 30 s on one H100 GPU.", "r²SCAN single point (49 atoms, 288 k-points): 6 s on one H100 GPU.", "r²SCAN single point, 2 runs: 1.9 min (49 atoms, 288 k-points) and 4.7 min (98 atoms, 36 k-points, cell with vacuum) on 16 vCPUs (AMD EPYC).", "r²SCAN relaxation in a fixed cell, 3 runs (98 atoms, 16 k-points, cell with vacuum): from 3.9 min (7 steps) to 5.3 min (10 steps) on 16 vCPUs (AMD EPYC), summing to 14 min.", "r²SCAN single point, 4 runs: from 2.0 min (49 atoms, 288 k-points) to 5.3 min (98 atoms, 36 k-points, cell with vacuum) on 16 vCPUs, summing to 16 min.", "r²SCAN relaxation in a fixed cell (98 atoms, 16 k-points, cell with vacuum, 6 steps): 3.5 min on 16 vCPUs (AMD EPYC).", "Together these used 21 vCPU-hours and 37 s of an H100.", "These runs were for 5 cuts of its faces together."]}}